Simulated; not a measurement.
{"property": "binding energies and charge levels of a defect pair", "host": "zinc-blende CdTe", "formula": "CdTe", "space_group": "F-43m", "defect": "P on a site of Te next to P on a site of Te", "symbol": "P_Te–P_Te", "method": "The defects' values and the gaps are calculated by DFT, and not measured. The main ones are the hybrid HSE06's, with r²SCAN's beside them where those were obtained. The program is the DFT code (and for some runs version 0.2.0), a plane-wave PAW code, at 420 eV, with one mean-value k-point in each supercell. In every functional the cell is held at r²SCAN's lattice, and the host's sites and the distances between them are r²SCAN's. At each charge r²SCAN relaxed many starts in the small cell (sites, bonds made or broken, spins and random moves), and the best of those in the main cell. HSE06 then relaxed the best few at the charges that might be stable, with further starts where a carrier might settle on one atom. Charged cells have Kumagai and Oba's correction (Phys. Rev. B 89, 195205), by our own code, with the static permittivity. Band edges are the perfect crystal's in the same functional, a hybrid's from a coarse mesh plus r²SCAN's change to a fine one, and they aren't shifted to the measured gap. As a check of the size, r²SCAN's lowest structures were relaxed again in the large cell. There is no spin–orbit coupling, dispersion term or vibrational energy. Each run's spin is collinear and fixed. Open shells with no net spin were tried only on dangling bonds in a covalent crystal, or where some moments had turned over by themselves. Holes on separate anions were mostly tried only with parallel spins, so their net spin is undecided.", "known_error": "Against 60 measured levels of pairs, most of them in Si and none a deep one in an oxide, this method's HSE06 missed by 0.09 eV on average and by at most 0.42, so close levels or spins may be in the wrong order, and 14 of the 60 came out metastable or at or beyond a band's edge. Against 18 measured binding energies HSE06 missed by 0.21 eV on average and by at most 0.74, nearly always binding too strongly. Other functionals' values weren't checked against measurements. Levels in wide-gap oxides and nitrides are probably less sure, since they move with the share of exact exchange. The large cell moved about 95% of r²SCAN's levels and bindings by 0.09 eV or less, though it tends to move a layered host's further. Searching 61 defects again, with three times the random moves, found a lower state in HSE06 for 5 of them, by 0.2 to 0.5 eV, and at 7 of 183 stable charges.", "definitions": "The two parts are nearest neighbours of their kinds of site, and an interstitial lies beside its partner or on an atom beside it. A binding energy is the separate parts' energy less the pair's, so it's positive where they attract. At a fixed charge the parts share it in the cheapest way that their counted states allow, which may leave a hole (h⁺) or an electron (e⁻) to the crystal. At a given Fermi level each has its own stable charge, and electrons come and go at that level. A neutral defect is the lowest of its neutral state and its charged ones with their carriers given to the crystal, at the band's edge or self-trapped. Each charge has the lowest sites, shape and spin that were found for it, so a level may join states on unlike sites. Levels are thermodynamic. Stable charges, structures and unlabelled values are HSE06's. A level at or just beyond an edge is of a localised state, and may lie inside the real gap, above all where HSE06's is too narrow. Another functional's values are for the same charges, from its own valence band, and may lie outside its own gap. They're left out where no such state was obtained in it, or its lowest isn't counted. A state isn't counted if a carrier has over 30% of its weight spread on the far half of the atoms, so shallow, hydrogen-like levels are missing, and such a donor or acceptor shows as charged across the gap. Nor is one in which the host breaks down at an extreme charge, by joining its anions with more holes than the parts bring or by further atoms leaving their sites, though most that have a milder charge's shape do count, as do most pairs with v_O at +2. Such states weren't searched in full. A state's energy is its cell's less the perfect cell's, with its electrons exchanged at the valence band's top and no reservoir for its atoms. Its nearest atoms are in Å from its middle. An atom's moment is the spin in its share of the cell, which can be a neighbour's dangling bond's. A small v is a vacancy.", "notes_with_values_in_HSE06_unless_they_name_another_method": ["Some of these results are doubtful; see the notes after them."], "band_gap_eV": {"HSE06": 1.51, "r2SCAN": 1.17}, "binding_energies": {"at_fixed_charge": [{"reaction": "P_Te(+1) + P_Te(+1) → P_Te–P_Te(+2)", "binding_eV": {"HSE06": 0.97}}, {"reaction": "P_Te(-1) + P_Te(+1) + h⁺ → P_Te–P_Te(+1)", "binding_eV": {"HSE06": 1.06}}, {"reaction": "P_Te(-1) + P_Te(-1) → P_Te–P_Te(-2)", "binding_eV": {"HSE06": -0.32, "r2SCAN": -0.32, "r2SCAN_in_the_large_cell": -0.31}}], "by_fermi_level_in_HSE06": [{"fermi_level": "the valence band's top", "reaction": "P_Te(+1) + P_Te(+1) → P_Te–P_Te(+2)", "binding_eV": {"HSE06": 0.97}}, {"fermi_level": "mid-gap", "reaction": "P_Te(-1) + P_Te(-1) → P_Te–P_Te(-2)", "binding_eV": {"HSE06": -0.32}}, {"fermi_level": "the conduction band's bottom", "reaction": "P_Te(-1) + P_Te(-1) → P_Te–P_Te(-2)", "binding_eV": {"HSE06": -0.32}}], "between_neutral_defects_in_HSE06": {"binding_eV": {"HSE06": 0.64}, "with_their_carriers_in_the_crystal": ["P_Te(-1)"]}}, "stable_charges_in_HSE06": [2, 1, -2], "charge_transition_levels": [{"transition": "(+2/+1)", "above_valence_band_eV": {"HSE06": 0.17, "r2SCAN": -0.19, "r2SCAN_in_the_large_cell": -0.18}, "below_conduction_band_in_HSE06_eV": 1.34}, {"transition": "(+1/-2)", "above_valence_band_eV": {"HSE06": 0.55, "r2SCAN": 0.22, "r2SCAN_in_the_large_cell": 0.22}, "below_conduction_band_in_HSE06_eV": 0.96}], "levels_of_metastable_charges_between": [{"transition": "(+1/0)", "above_valence_band_eV": {"HSE06": 0.68}, "below_conduction_band_in_HSE06_eV": 0.83}, {"transition": "(0/-1)", "above_valence_band_eV": {"HSE06": 0.59}, "below_conduction_band_in_HSE06_eV": 0.93}, {"transition": "(-1/-2)", "above_valence_band_eV": {"HSE06": 0.38, "r2SCAN": 0.29}, "below_conduction_band_in_HSE06_eV": 1.14}], "parts_alone": {"P_Te": {"stable_charges_in_HSE06": [1, -1], "charge_transition_levels": [{"transition": "(+1/-1)", "above_valence_band_eV": {"HSE06": 0.13}, "below_conduction_band_in_HSE06_eV": 1.38}]}}, "states": [{"method": "HSE06", "charge": 4, "stable_for_fermi_levels_eV": null, "net_spin_μB": 0, "structure": "One P lies 0.75 Å from a 4-fold site of Te, with 1 P at 2.20 Å and 3 Cd at 2.54 to 2.59 Å. One P lies between the sites, with 1 P at 2.20 Å and 2 Te at 2.53 Å. A 4-fold site of Te is empty, 4.05 Å from the P and 2.54 Å from the P. Those two atoms are 2.20 Å apart. Of the host's other atoms, these have drawn apart: Te–Cd from 2.84 to 3.97 Å and Cd–Te from 2.84 to 3.97 Å.", "energy_eV": {"HSE06": 12459.542}, "of_which_Kumagai_Oba_correction_eV": 1.179}, {"method": "HSE06", "charge": 3, "stable_for_fermi_levels_eV": null, "net_spin_μB": 1, "structure": "One P lies 0.79 Å from a 4-fold site of Te, with 1 P at 2.15 Å and 3 Cd at 2.54 to 2.63 Å. One P lies between the sites, with 1 P at 2.15 Å and 1 Te at 2.50 Å. A 4-fold site of Te is empty, 3.99 Å from the P and 2.31 Å from the P. Those two atoms are 2.15 Å apart. Of the host's other atoms, these have drawn apart: Te–Cd from 2.84 to 3.91 Å. Its largest moments, in μB, are 0.65 on P.", "energy_eV": {"HSE06": 12459.528}, "of_which_Kumagai_Oba_correction_eV": 0.621}, {"method": "HSE06", "charge": 2, "stable_for_fermi_levels_eV": [0.0, 0.17], "net_spin_μB": 0, "structure": "One P lies between the sites, with 1 P at 2.21 Å and 3 Cd at 2.51 to 2.62 Å. One P lies between the sites, with 1 P at 2.21 Å, 1 Te at 2.54 Å and 2 Cd at 2.57 to 2.74 Å. A 4-fold site of Te is empty, 3.44 Å from the P and 2.03 Å from the P. A 4-fold site of Te is empty, 1.34 Å from the P and 3.55 Å from the P. The two empty sites are 4.64 Å apart. Those two atoms are 2.21 Å apart. Of the host's other atoms, these have drawn apart: Cd–Te from 2.84 to 3.70 Å.", "energy_eV": {"HSE06": 12459.441}, "of_which_Kumagai_Oba_correction_eV": 0.233, "nearest_atoms": ["P -0.03 0.70 -0.77", "P -0.94 -0.50 0.85", "Cd 2.38 0.17 -0.34", "Te -2.88 1.07 1.33", "Cd -0.85 -0.07 3.38", "Cd -1.09 2.97 -0.07", "Cd -1.13 -0.15 -2.99", "Cd -1.54 -3.00 -0.09", "Cd 2.53 3.58 -3.73", "Cd 2.54 -3.78 3.64", "Te -3.18 -1.83 -2.00"], "next_state_found": {"method": "HSE06", "higher_by_eV": {"HSE06": 0.27}, "net_spin_μB": 0, "structure": "One P lies between the sites, with 1 P at 2.07 Å and 3 Cd at 2.69 to 2.84 Å. One P lies between the sites, with 1 P at 2.07 Å and 3 Cd at 2.70 to 2.82 Å. A 4-fold site of Te is empty, 3.44 Å from the P and 1.49 Å from the P. A 4-fold site of Te is empty, 1.50 Å from the P and 3.44 Å from the P. The two empty sites are 4.64 Å apart. Those two atoms are 2.07 Å apart."}}, {"method": "HSE06", "charge": 1, "stable_for_fermi_levels_eV": [0.17, 0.55], "net_spin_μB": 1, "structure": "One P lies between the sites, with 1 P at 2.16 Å and 3 Cd at 2.62 to 2.67 Å. One P lies between the sites, with 1 P at 2.16 Å and 3 Cd at 2.61 to 2.67 Å. A 4-fold site of Te is empty, 1.39 Å from the P and 3.46 Å from the P. A 4-fold site of Te is empty, 3.46 Å from the P and 1.39 Å from the P. The two empty sites are 4.64 Å apart. Those two atoms are 2.16 Å apart. Its largest moments, in μB, are 0.35 on P, 0.35 on P and 0.10 on Cd.", "energy_eV": {"HSE06": 12459.615}, "of_which_Kumagai_Oba_correction_eV": 0.03, "nearest_atoms": ["P -0.76 -0.32 0.76", "P 0.76 -0.32 -0.76", "Cd 3.02 -1.31 0.12", "Cd 0.12 -1.31 3.02", "Cd -0.12 -1.31 -3.02", "Cd -3.02 -1.31 -0.12", "Cd 0.00 2.12 0.00", "Cd 3.66 2.35 -3.66", "Cd -3.67 2.35 3.66", "Te 1.71 -3.25 1.71", "Te -1.71 -3.25 -1.71"], "next_state_found": {"method": "HSE06", "higher_by_eV": {"HSE06": 0.54}, "net_spin_μB": 1, "structure": "One P lies between the sites, with 1 P at 2.17 Å and 1 Cd at 2.45 Å. One P lies 0.35 Å from a 4-fold site of Te, with 1 P at 2.17 Å and 3 Cd at 2.55 to 2.60 Å. A 4-fold site of Te is empty, 2.43 Å from the P and 4.60 Å from the P. Those two atoms are 2.17 Å apart. Its largest moments, in μB, are 0.73 on P."}}, {"method": "HSE06", "charge": 0, "stable_for_fermi_levels_eV": null, "net_spin_μB": 0, "structure": "One Te lies between the sites, with 1 P at 2.56 Å and 3 Cd at 2.88 to 3.07 Å. One P lies between the sites, with 3 Cd at 2.53 to 2.60 Å and 1 Te at 2.56 Å. One P lies on a 4-fold site of Te, with 4 Cd at 2.46 to 2.53 Å. A 4-fold site of Te is empty, 3.68 Å from the Te, 1.17 Å from the P and 4.71 Å from the P. A 4-fold site of Te is empty, 1.05 Å from the Te and 3.55 Å from the P. The two empty sites are 4.64 Å apart.", "energy_eV": {"HSE06": 12460.3}, "of_which_Kumagai_Oba_correction_eV": 0}, {"method": "HSE06", "charge": -1, "stable_for_fermi_levels_eV": null, "net_spin_μB": 1, "structure": "One P lies on a 4-fold site of Te, with 4 Cd at 2.52 to 2.61 Å. One P lies on a 4-fold site of Te, with 4 Cd at 2.52 to 2.61 Å. Those two atoms are 4.41 Å apart. Its largest moments, in μB, are 0.23 on P and 0.23 on P.", "energy_eV": {"HSE06": 12460.886}, "of_which_Kumagai_Oba_correction_eV": 0.159}, {"method": "HSE06", "charge": -2, "stable_for_fermi_levels_eV": [0.55, 1.51], "net_spin_μB": 0, "structure": "One P lies on a 4-fold site of Te, with 4 Cd at 2.50 to 2.54 Å. One P lies on a 4-fold site of Te, with 4 Cd at 2.50 to 2.54 Å. Those two atoms are 4.49 Å apart.", "energy_eV": {"HSE06": 12461.263}, "of_which_Kumagai_Oba_correction_eV": 0.484, "nearest_atoms": ["P 0.00 1.59 -1.59", "P 0.00 -1.59 1.59", "Cd 1.44 3.04 -3.04", "Cd 1.44 -3.04 3.04", "Cd -1.48 -3.05 0.19", "Cd -1.48 -0.19 3.05", "Cd -1.48 0.18 -3.05", "Cd -1.48 3.05 -0.18", "Cd 1.19 0.00 0.00"]}], "search": {"charges_tried": [-4, -3, -2, -1, 0, 1, 2, 3, 4, 5, 6], "r2SCAN_relaxations_in_the_small_cell": 513, "r2SCAN_relaxations_in_the_main_cell": 48, "HSE06_relaxations": 34}, "host_crystal": {"lattice": "relaxed in r²SCAN", "primitive_cell_Å": ["3.2787 -3.2787 0.0000", "-3.2787 0.0000 -3.2787", "3.2787 3.2787 0.0000"], "atoms_Å": ["Cd 0.0000 0.0000 0.0000", "Te 1.6394 -1.6394 -1.6393"], "static_permittivity_in_r2SCAN_xx_yy_zz": [10.7, 10.7, 10.7], "supercells": {"small": {"atoms": 64, "nearest_image_Å": 13.1}, "main": {"atoms": 216, "nearest_image_Å": 19.7, "matrix": [[-3, -6, -3], [-3, 0, 3], [-3, 0, -3]], "k_point": [0.23, -0.23, -0.25]}, "large": {"atoms": 304, "nearest_image_Å": 24.1}}}, "notes_on_the_results": {"notes_with_values_in_HSE06_unless_they_name_another_method": ["P_Te–P_Te(0) has more of the host's atoms off their sites than at -2, so its further carriers may be held by the rearranged host as much as by the defect.", "For P_Te–P_Te(+1), 4 of 7 relaxations in HSE06 gave no result, so a lower state may be missing.", "P_Te(+1) has more of the host's atoms off their sites than at -1, so its further carriers may be held by the rearranged host as much as by the defect.", "For P_Te(0), 4 of 4 relaxations in HSE06 gave no result, so a lower state may be missing."]}, "run_times": ["search of many r²SCAN relaxations, four at a time, in the small cell, 13 runs (64 atoms): 1,181 to 8,505 s each on 16 vCPUs (AMD EPYC).", "r²SCAN relaxation, in the main cell, 49 runs: 7 to 42 s each on one H100.", "HSE06 band edges, in the primitive cell (2 atoms): 16 s on 32 vCPUs (AMD EPYC).", "r²SCAN band edges, in the primitive cell, 2 runs (2 atoms): 8 to 29 s each on 32 vCPUs (AMD EPYC).", "HSE06 relaxation, in the main cell, 31 runs: 29 to 158 s each on one H100.", "HSE06 relaxation, in the main cell, which ended unfinished, 4 runs: 241 to 279 s each on 16 vCPUs (AMD EPYC).", "HSE06 run in the DFT code that was repeated with more memory, which ended unfinished, 4 runs: 768 to 6,941 s each on 60 vCPUs (Intel Xeon).", "r²SCAN relaxation, in the large cell, 6 runs: 12 to 43 s each on one H100."]}